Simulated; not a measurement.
{"material": "amorphous SiO₂/largely crystalline HfO₂ with an oxide layer of 75% Ta and 25% Al", "family": "dipole layers between amorphous silica and largely crystalline hafnia", "design": {"dopant": "Al", "codopant": "Ta", "share": 75}, "added_cations_1e14_per_cm2": {"Al": 1.81, "Ta": 5.44}, "method": "Learned potentials made this structure. NEP89 quenched the two films, and PET-MAD relaxed them, and then, with every mass set to 25 u, melted the middle of the stack at 5000 K, held it at 3200 K for 4.5 ps, cooled it to 1400 K in 9 ps and then to 100 K, and relaxed it. r²SCAN at 500 eV (PAW, Γ point, dipole correction) then relaxed it for up to 12 steps, towards 0.12 eV/Å. Atoms tagged 0 stayed where the potentials put them, and those tagged 2 moved as one body. The undoped stacks' and crystalline oxides' values were calculated beforehand in the DFT code, with the same PAW files. A threshold shift is the vacuum step of a blank, which is the same stack with a layer of HfO₂, less this stack's.", "check_against_measurements": "This method missed its check: for six elements, differences between mean shifts were 0.32 V off, where 0.25 was allowed and predicting no change gives 0.44. That supports a large change's direction, and not its size. The other quantities are unchecked. Measured with Al alone, in other stacks: +40 mV for each 10¹⁴/cm² (Suarez-Segovia et al., IEEE Electron Device Letters), and +0.12 V for 0.56 nm of its oxide (Zheng et al., IEEE Transactions on Electron Devices, 2022).", "limits": "There is no silicon channel, gate metal or fixed charge, and the layer was put at the interface by hand. The potentials have no explicit long-range electrostatics. PET-MAD's energies favour large dipoles more than r²SCAN's do, so it probably exaggerates differences between layers. The slab's free faces can set its gap. The melt's height is fixed by an assumed volume for each oxide, which the added thickness mostly repeats.", "note": "This is one small glass. Its step scatters from glass to glass by 0.6 to 1.2 V, depending on the layer, so only the mean of many is a prediction. A state's shares are as the DFT code divides it among the atoms, and another division would give other shares.", "zero_of_the_shifts": "The blank only adds HfO₂ to HfO₂, which should shift nothing, yet its vacuum step lies 0.26 ± 0.05 V from that of the stack with no layer, for an unknown cause. So the zero of these shifts is unsure by about that much, and those from the blank were mostly more negative than the measured ones.", "threshold_shift_of_all_cells_V": {"mean": 0.017, "standard_error": 0.079, "cells": 126, "mean_from_the_stack_with_no_layer": 0.278}, "r2SCAN": {"vacuum_step_hafnia_less_silica_eV": -0.721, "slab_gap_eV": 3.368, "highest_filled_state_shares": {"O": 0.96, "Si": 0.0, "Hf": 0.04, "Ta": 0.0, "Al": 0.0}, "lowest_empty_state_shares": {"O": 0.35, "Si": 0.01, "Hf": 0.02, "Ta": 0.62, "Al": 0.0}, "threshold_shift_V": -0.424, "largest_force_left_eV_per_angstrom": 0.106, "dopants": {"Al": {"effective_coordination_number": 4.02, "oxygen_bond_angstrom": 1.8, "share_of_its_oxygens_on_Si": 0.25, "share_of_its_oxygens_on_Hf": 0.25}, "Ta": {"effective_coordination_number": 4.85, "oxygen_bond_angstrom": 1.926, "share_of_its_oxygens_on_Si": 0.22, "share_of_its_oxygens_on_Hf": 0.52}}, "Si_O_Si_bridges": 43, "oxygens_on_one_Si": 10, "O_O_bonds": 0}, "structure_from_the_learned_potentials": {"cell_angstrom": [10.5, 10.5, 30.0], "elements": "O O O O O O O O O Si O O Si Si O Si Si Si O O O O O O O Si O O O O O Si O O O O O O O O O O Si Si Si O Si O O O Si O O O Si Si O O Si Si Si O Si O Si Si O O Si O Si Si O Hf O O Hf Hf Hf O O Hf Hf O O O O Hf O O O O Hf Hf Hf Hf Hf O O O O Hf Hf O O O Hf O Hf O O O Hf Hf O O Hf O O Hf O Hf O O O Hf Hf O O O O O O Hf O O O O O O O O O O O O O O O O Ta Ta Ta O O O O Ta O O Al O O Ta O Al O Ta O O", "tags": "01101110110101000101001000100111001000011100110111111101000100000100111121112212122111121122111111222112222212221121222222121221111122122212111111111111111111111111111111", "positions_angstrom": [[2.528, 2.356, 8.04], [0.671, 6.715, 12.934], [9.405, 0.51, 10.851], [9.384, 2.866, 5.767], [0.11, 4.286, 12.352], [8.772, 6.34, 12.374], [1.166, 9.211, 12.934], [5.701, 1.542, 8.425], [1.191, 2.482, 10.424], [2.242, 8.696, 9.696], [9.777, 0.232, 6.037], [5.761, 9.153, 10.655], [1.121, 2.605, 8.814], [9.367, 1.094, 12.402], [4.651, 5.591, 5.497], [5.046, 5.304, 8.652], [5.757, 1.38, 6.812], [10.067, 9.793, 10.006], [10.267, 6.33, 7.853], [8.26, 2.307, 12.661], [6.161, 8.542, 8.155], [0.676, 4.146, 8.657], [2.64, 4.007, 15.042], [8.3, 8.687, 6.485], [2.06, 7.514, 8.638], [2.782, 2.344, 6.421], [2.14, 7.818, 11.056], [6.246, 7.569, 5.712], [6.214, 5.723, 7.62], [10.061, 8.426, 10.959], [1.17, 9.926, 9.708], [8.038, 5.859, 11.035], [2.756, 3.814, 5.733], [6.211, 10.37, 6.338], [6.821, 2.253, 10.645], [10.495, 1.789, 7.972], [9.468, 9.701, 8.491], [2.093, 6.323, 6.328], [4.251, 1.66, 6.199], [3.617, 9.49, 9.473], [9.463, 5.323, 14.631], [7.302, 7.077, 10.267], [6.706, 8.83, 6.658], [8.045, 3.649, 6.354], [3.188, 7.131, 17.147], [4.494, 1.267, 10.592], [3.29, 5.213, 6.316], [9.136, 10.379, 13.399], [0.341, 1.755, 12.711], [4.905, 6.658, 9.569], [1.073, 3.012, 11.976], [5.21, 3.92, 9.539], [3.681, 9.872, 12.118], [0.51, 2.323, 16.439], [1.117, 7.121, 7.367], [6.978, 3.079, 12.016], [1.428, 1.684, 5.772], [7.371, 4.934, 5.525], [9.78, 4.975, 8.619], [10.004, 5.596, 13.126], [6.162, 5.963, 6.014], [6.855, 2.518, 6.377], [9.676, 9.382, 6.921], [8.59, 4.231, 7.793], [10.389, 1.69, 6.341], [6.022, 7.878, 9.643], [3.717, 4.89, 7.846], [0.492, 8.458, 6.675], [4.448, 10.14, 10.708], [9.187, 5.276, 10.061], [5.472, 2.321, 9.782], [0.805, 7.976, 11.949], [3.627, 9.119, 24.503], [4.99, 1.235, 16.82], [7.096, 1.674, 17.337], [1.202, 10.186, 15.082], [1.878, 2.719, 24.072], [1.878, 7.968, 24.07], [1.206, 0.503, 16.933], [7.13, 6.678, 24.439], [8.415, 8.708, 19.053], [3.627, 5.304, 22.972], [5.378, 7.967, 24.071], [8.102, 5.923, 20.004], [0.152, 2.731, 20.269], [7.241, 4.45, 16.357], [5.908, 5.195, 18.662], [0.132, 0.054, 22.972], [6.59, 8.277, 17.365], [5.212, 0.192, 18.716], [0.126, 3.869, 24.496], [5.377, 9.434, 22.683], [1.816, 1.702, 20.441], [5.451, 1.515, 20.318], [4.05, 4.415, 19.15], [6.92, 7.209, 19.072], [7.76, 10.19, 17.51], [5.118, 2.785, 18.32], [0.129, 6.68, 24.439], [3.629, 1.429, 24.445], [1.879, 4.183, 22.681], [3.884, 9.259, 19.438], [10.418, 9.321, 19.421], [8.88, 9.438, 22.679], [1.88, 1.456, 22.491], [8.881, 6.709, 22.485], [8.878, 2.717, 24.065], [0.129, 9.121, 24.497], [8.821, 1.761, 20.316], [7.125, 3.868, 24.492], [5.375, 1.455, 22.485], [7.129, 1.428, 24.436], [9.695, 5.238, 19.176], [1.894, 6.6, 20.363], [5.378, 6.706, 22.487], [2.007, 8.548, 20.072], [5.376, 2.718, 24.066], [8.877, 4.186, 22.678], [8.884, 1.458, 22.483], [0.128, 5.303, 22.97], [1.881, 6.705, 22.487], [7.128, 0.051, 22.97], [0.066, 0.17, 20.919], [3.628, 3.87, 24.498], [2.983, 6.2, 18.488], [7.127, 5.303, 22.97], [3.628, 0.052, 22.976], [0.371, 5.357, 20.783], [7.14, 0.439, 20.832], [3.669, 0.232, 20.848], [3.596, 2.773, 20.35], [4.918, 2.702, 15.476], [1.881, 9.432, 22.679], [8.879, 7.97, 24.067], [5.278, 7.968, 19.857], [3.628, 6.678, 24.442], [0.128, 1.428, 24.442], [5.376, 4.184, 22.676], [3.483, 5.427, 20.812], [7.129, 9.119, 24.496], [7.012, 2.84, 20.059], [9.235, 0.542, 18.749], [5.961, 10.132, 15.952], [9.067, 10.274, 16.146], [2.584, 3.292, 12.5], [5.557, 3.069, 12.876], [4.523, 6.691, 16.331], [0.466, 9.063, 17.463], [3.99, 8.774, 14.625], [3.33, 1.179, 13.967], [2.765, 9.882, 13.774], [5.599, 8.17, 15.727], [0.052, 7.261, 16.814], [8.807, 3.523, 18.546], [3.075, 0.885, 16.69], [1.875, 6.948, 16.226], [9.951, 7.972, 15.224], [1.504, 3.861, 16.528], [7.128, 4.638, 11.596], [6.907, 7.107, 14.974], [8.07, 5.833, 15.626], [1.603, 0.4, 18.916], [0.354, 5.172, 17.248], [3.925, 2.935, 13.889], [3.483, 8.67, 17.536], [9.96, 9.681, 14.727], [0.196, 7.116, 18.957], [6.996, 3.54, 17.958], [2.546, 3.6, 17.999], [8.754, 6.491, 17.199]]}, "structure_after_r2SCAN": {"cell_angstrom": [10.5, 10.5, 30.0], "elements": "O O O O O O O O O Si O O Si Si O Si Si Si O O O O O O O Si O O O O O Si O O O O O O O O O O Si Si Si O Si O O O Si O O O Si Si O O Si Si Si O Si O Si Si O O Si O Si Si O Hf O O Hf Hf Hf O O Hf Hf O O O O Hf O O O O Hf Hf Hf Hf Hf O O O O Hf Hf O O O Hf O Hf O O O Hf Hf O O Hf O O Hf O Hf O O O Hf Hf O O O O O O Hf O O O O O O O O O O O O O O O O Ta Ta Ta O O O O Ta O O Al O O Ta O Al O Ta O O", "tags": "01101110110101000101001000100111001000011100110111111101000100000100111121112212122111121122111111222112222212221121222222121221111122122212111111111111111111111111111111", "positions_angstrom": [[2.528, 2.356, 8.04], [0.879, 6.765, 12.831], [9.519, 0.556, 10.847], [9.384, 2.866, 5.767], [0.265, 4.327, 12.344], [8.93, 6.377, 12.385], [1.37, 9.25, 13.121], [5.701, 1.542, 8.425], [1.25, 2.493, 10.419], [2.312, 8.764, 9.62], [9.777, 0.232, 6.037], [5.807, 9.149, 10.642], [1.121, 2.605, 8.814], [9.517, 1.11, 12.413], [4.651, 5.591, 5.497], [5.046, 5.304, 8.652], [5.757, 1.38, 6.812], [10.149, 9.838, 9.981], [10.267, 6.33, 7.853], [8.38, 2.296, 12.618], [6.161, 8.542, 8.155], [0.676, 4.146, 8.657], [2.996, 4.307, 14.912], [8.3, 8.687, 6.485], [2.06, 7.514, 8.638], [2.782, 2.344, 6.421], [2.292, 8.01, 11.048], [6.246, 7.569, 5.712], [6.214, 5.723, 7.62], [10.228, 8.543, 11.022], [1.225, 9.979, 9.573], [8.148, 5.914, 11.068], [2.756, 3.814, 5.733], [6.211, 10.37, 6.338], [6.991, 2.334, 10.526], [10.495, 1.789, 7.972], [9.468, 9.701, 8.491], [2.093, 6.323, 6.328], [4.251, 1.66, 6.199], [3.684, 9.578, 9.409], [9.815, 5.509, 14.654], [7.363, 7.103, 10.294], [6.706, 8.83, 6.658], [8.045, 3.649, 6.354], [3.756, 7.446, 17.216], [4.646, 1.297, 10.628], [3.29, 5.213, 6.316], [9.373, 10.413, 13.449], [0.475, 1.793, 12.723], [4.944, 6.658, 9.581], [1.206, 3.037, 11.972], [5.241, 3.935, 9.544], [3.779, 9.932, 12.088], [1.112, 2.665, 16.563], [1.117, 7.121, 7.367], [7.146, 3.101, 11.937], [1.428, 1.684, 5.772], [7.371, 4.934, 5.525], [9.78, 4.975, 8.619], [10.218, 5.672, 13.1], [6.162, 5.963, 6.014], [6.855, 2.518, 6.377], [9.676, 9.382, 6.921], [8.59, 4.231, 7.793], [10.389, 1.69, 6.341], [6.07, 7.869, 9.645], [3.717, 4.89, 7.846], [0.492, 8.458, 6.675], [4.529, 10.173, 10.671], [9.25, 5.306, 10.069], [5.571, 2.352, 9.775], [0.997, 8.124, 11.998], [4.269, 9.48, 24.579], [5.532, 1.609, 16.832], [7.667, 2.01, 17.354], [1.623, 10.464, 15.13], [2.52, 3.08, 24.149], [2.521, 8.329, 24.147], [1.759, 0.818, 16.981], [7.772, 7.039, 24.516], [8.993, 9.046, 19.103], [4.27, 5.665, 23.049], [6.021, 8.328, 24.148], [8.697, 6.258, 20.112], [0.773, 3.073, 20.329], [7.75, 4.785, 16.439], [6.516, 5.544, 18.759], [0.774, 0.415, 23.048], [7.11, 8.619, 17.443], [5.79, 0.559, 18.759], [0.768, 4.23, 24.573], [6.019, 9.795, 22.76], [2.416, 2.016, 20.511], [6.056, 1.833, 20.397], [4.651, 4.783, 19.186], [7.524, 7.544, 19.137], [8.3, 10.518, 17.573], [5.698, 3.163, 18.293], [0.771, 7.041, 24.515], [4.272, 1.79, 24.522], [2.521, 4.544, 22.757], [4.483, 9.611, 19.466], [11.01, 9.665, 19.49], [9.523, 9.799, 22.756], [2.523, 1.817, 22.567], [9.524, 7.07, 22.561], [9.52, 3.078, 24.142], [0.771, 9.482, 24.573], [9.429, 2.106, 20.363], [7.768, 4.228, 24.568], [6.017, 1.816, 22.561], [7.772, 1.789, 24.512], [10.287, 5.551, 19.315], [2.52, 6.949, 20.459], [6.02, 7.067, 22.564], [2.616, 8.892, 20.121], [6.019, 3.078, 24.142], [9.52, 4.547, 22.754], [9.526, 1.819, 22.56], [0.77, 5.664, 23.047], [2.523, 7.066, 22.564], [7.771, 0.412, 23.046], [0.68, 0.516, 20.984], [4.271, 4.231, 24.575], [3.587, 6.581, 18.6], [7.77, 5.664, 23.047], [4.271, 0.413, 23.053], [1.002, 5.704, 20.877], [7.767, 0.788, 20.888], [4.288, 0.564, 20.912], [4.169, 3.097, 20.322], [5.242, 2.936, 15.375], [2.523, 9.793, 22.755], [9.522, 8.331, 24.144], [5.87, 8.331, 19.902], [4.27, 7.039, 24.519], [0.771, 1.789, 24.519], [6.018, 4.545, 22.753], [4.1, 5.756, 20.881], [7.771, 9.48, 24.572], [7.57, 3.168, 20.112], [9.824, 0.875, 18.792], [6.46, 10.469, 16.003], [9.551, 10.47, 16.172], [2.725, 3.275, 12.478], [5.712, 3.071, 12.738], [5.076, 6.987, 16.393], [1.042, 9.378, 17.532], [4.451, 9.038, 14.668], [3.66, 1.282, 13.988], [3.097, 9.994, 13.835], [6.115, 8.513, 15.805], [0.584, 7.568, 16.944], [9.388, 3.84, 18.665], [3.631, 1.138, 16.754], [2.417, 7.206, 16.341], [10.48, 8.161, 15.314], [2.019, 4.256, 16.514], [7.264, 4.68, 11.617], [7.435, 7.464, 15.059], [8.565, 6.179, 15.721], [2.159, 0.738, 18.962], [0.844, 5.5, 17.342], [4.158, 3.068, 13.832], [4.077, 8.992, 17.561], [10.421, 9.847, 14.717], [0.746, 7.452, 19.064], [7.579, 3.865, 18.032], [3.232, 4.08, 17.848], [9.254, 6.825, 17.306]]}, "run_times": ["melt and quench of 2 cells with the learned potential PET-MAD, 64 runs (170 atoms): 2,696 to 5,265 s each on 4 vCPUs (AMD EPYC, Intel Xeon).", "r²SCAN relaxation, 128 runs (170 atoms): 122 to 1,030 s each on 16 vCPUs (AMD EPYC, Intel Xeon).", "HSE06 single point, 4 runs (170 atoms): 577 to 1,175 s each on 16 vCPUs (Intel Xeon)."]}